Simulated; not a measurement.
{"formula": "InP", "space_group": "F-43m", "property": "a dopant's or impurity's charge states, levels and formation energy", "of": {"defect": "Sn on In's site"}, "series": ["Guests on In's site in InP (F-43m)", "Sn on In's site in different crystals"], "results": {"r²SCAN+rVV10": {"method": {"name": "r²SCAN+rVV10 supercell at one k-point, searched from several starting structures in PBEsol, corrected for its size, and set against HSE06's band edges, with the energies of the states that are stable or nearly so from a larger supercell of 128 atoms at four k-points", "program": "VASP 6.6.1 for the supercells and the alignment of the band edges, and our DFT code for the host's permittivities, gap in HSE06 and competing phases, with our own scripts for the search, the relaxations and the size correction", "known_error": "As it's run here, 16 levels of single donors were 0.12 eV from measured ones on average, or 39% of their mean depth. It gave no value for 4 more, which may be the harder ones. The tests of the method as it's run here weren't blind: the calculation, and our rules for which values count, were refined after results on those cases had been seen, though nothing was fitted to them. With earlier builds and no larger supercell, a blind test missed our pass mark on 20 donors, whose depths were 0.15 eV from measured ones on average (75% of the mean depth). Formation energies were checked only for 8 interstitial 3d metals in Si, and were 0.43 eV (16%) from measured ones on average, and mostly too low.", "formation_energies": "They are VASP's, all lowered by 0.01 eV, which is our DFT code's difference from it on single points at a charge of +1, each with its own elements. That is because VASP's PAW files here are lighter."}, "values": {"host_band_gap_in_HSE06_eV": 1.42, "stable_charges": [1, 0], "transition_levels": [{"charges": "+1/0", "rests_on": "a hydrogen-like model with r²SCAN's band mass", "above_valence_band_eV": 1.41, "below_conduction_band_eV": 0.01, "kind": "shallow donor"}], "formation_energy_with_fermi_level_at_valence_band_top_eV": {"+1": -0.78, "0": 0.62}, "formation_energy_with_fermi_level_in_mid_gap_eV": -0.08, "growth_for_these_energies": {"favours_the_defect": "most", "chemical_potentials_from_elements_at_0_K_eV": {"Sn": 0.0, "In": -0.58}, "in_equilibrium_with": ["solid SnP from our own calculations"]}}, "bader_charges": {"method": "Bader's partition of r²SCAN+rVV10's density in our DFT code, on VASP's structures and spins, in units of e. They are usually much smaller than formal charges.", "by_the_cell's_charge": {"+1": {"guest": 1.08, "atom_that_it_replaces": 0.97, "nearest_neighbours": [{"element": "P", "count": 4, "mean_charge": -0.92, "in_the_perfect_crystal": -0.97}]}}}, "second_code": {"method": "Our DFT code repeated the stable states in r²SCAN+rVV10 as single points on VASP's structures and spins, with its own PAW files and its own energies of the elements. It then searched each for a lower electronic state, with the spin free and the atoms held. The structures, the band edges, any change in a larger supercell and any hydrogen-like estimate are taken from the first calculation, so those aren't checked.", "formation_energy_from_the_elements_in_mid_gap": {"VASP_eV": 0.51, "dft_eV": 0.5, "difference_as_percent": -1.8}, "search_by_charge": {"+1": "It found no state more than 0.05 eV lower."}}}, "HSE06": {"method": {"name": "HSE06 supercell at one k-point, with the atoms relaxed from where r²SCAN+rVV10 left them after a search in PBEsol, and corrected for its size, with r²SCAN+rVV10's changes of energy in a larger supercell of 128 atoms at four k-points", "program": "Our DFT code, after the semilocal runs in VASP 6.6.1, with our own scripts for the search, the relaxations and the size correction", "known_error": "As it's run here, 19 levels of single donors were 0.10 eV from measured ones on average, or 32% of their mean depth. It gave no value for 1 more, which may be the harder ones. The tests of the method as it's run here weren't blind: the calculation, and our rules for which values count, were refined after results on those cases had been seen, though nothing was fitted to them. With an earlier build of VASP, no larger supercell and the atoms held, a blind test missed our pass mark on 20 donors, whose depths were 0.13 eV from measured ones on average (59% of the mean depth)."}, "values": {"host_band_gap_eV": 1.42, "stable_charges": [1, 0], "transition_levels": [{"charges": "+1/0", "rests_on": "a hydrogen-like model with r²SCAN's band mass", "above_valence_band_eV": 1.42, "below_conduction_band_eV": 0.0, "kind": "shallow donor"}]}}, "DD-RSH-CAM": {"method": {"name": "DD-RSH-CAM supercell at one k-point, with the atoms relaxed from where r²SCAN+rVV10 left them after a search in PBEsol, and corrected for its size, with r²SCAN+rVV10's changes of energy in a larger supercell of 128 atoms at four k-points", "program": "Our DFT code, after the semilocal runs in VASP 6.6.1, with our own scripts for the search, the relaxations and the size correction", "known_error": "As it's run here, 20 levels of single donors were 0.15 eV from measured ones on average, or 50% of their mean depth, and mostly too deep. The tests of the method as it's run here weren't blind: the calculation, and our rules for which values count, were refined after results on those cases had been seen, though nothing was fitted to them. With an earlier build of VASP, no larger supercell and the atoms held, a blind test missed our pass mark on 17 donors, whose depths were 0.19 eV from measured ones on average (79% of the mean depth)."}, "values": {"host_band_gap_eV": 1.45, "stable_charges": [1, 0], "transition_levels": [{"charges": "+1/0", "rests_on": "a hydrogen-like model with r²SCAN's band mass", "above_valence_band_eV": 1.45, "below_conduction_band_eV": 0.0, "kind": "shallow donor"}]}}}, "agreement": "The functionals r²SCAN+rVV10, HSE06 and DD-RSH-CAM agree that this defect can turn positive (a donor level), and that it is stable at a charge of +1 and 0. A level counts here however deep it is, and needn't dope the crystal. The one level that can be compared is (+1/0): r²SCAN+rVV10, HSE06 and DD-RSH-CAM make it shallow by the same hydrogen-like model, and differ by 1% of the gap. These results aren't independent: the hybrids start from r²SCAN+rVV10's structures and spins, or from each other's, and try no other charge, and r²SCAN+rVV10 takes HSE06's band edges.", "formation_energy_from_the_elements_in_mid_gap": {"about": "The guest comes from its element at 0 K, and any atom that it replaces returns to its own, so no compound limits their chemical potentials. The Fermi level is in the middle of HSE06's gap, and each method has its own lowest charge there. The elements have r²SCAN's structures and magnetic orders in each method, but for weak moments and moves worth under 0.05 eV, and any change that r²SCAN found in a larger supercell is added in each. Unless it's noted otherwise, the r²SCAN and rev-vdW-DF2 values are VASP's, shifted by our DFT code's difference from it on single points in r²SCAN. The HSE06 value comes from the same code and supercells as its levels, with no dispersion forces. The rev-vdW-DF2 value comes from single points in VASP on r²SCAN's structures and spins, at each charge within 0.5 eV of the lowest in r²SCAN. HSE06's and rev-vdW-DF2's formation energies haven't been checked against measurements.", "r²SCAN+rVV10": {"program": "VASP, shifted towards our DFT code", "charge": 1, "energy_eV": 0.5}, "HSE06": {"program": "our DFT code", "charge": 1, "energy_eV": 0.46, "by_charge_with_fermi_level_at_valence_band_top_eV": {"+1": -0.24}}, "rev-vdW-DF2": {"program": "VASP, shifted towards our DFT code", "charge": 1, "energy_eV": 0.34}, "agreement": {"on_the_sign": "they agree", "spread_eV": 0.16, "spread_as_percent_of_the_mean_size": 37}}, "explaining_quantities": {"about": "These are for the first supercell, and the charges that came out stable, except those whose energy is only an estimate. Each functional relaxes from the last one's structure, and stops once it's predicted to gain under 8 meV more (16 in r²SCAN, after its first step), so distances may be a few hundredths of an Å off its own minimum, or still the last one's. One k-point can split bonds that should be equal, by as much as 6% for a soft centre in a narrow gap, and so a splitting of that size doesn't show a real distortion. A guest's move off its site may be false too. Orbitals are Kohn–Sham ones at the supercell's one k-point, which misses the band edges, and count from that functional's own valence-band top with no correction for the cell's charge, so they aren't transition levels. The nearest atoms needn't all be bonded.", "host_band_edges_on_r²SCAN+rVV10's_structure_with_the_mean_potentials_aligned": {"r²SCAN+rVV10": {"valence_band_top_eV": 0.0, "conduction_band_bottom_eV": 1.06}, "HSE06": {"valence_band_top_eV": -0.24, "conduction_band_bottom_eV": 1.18}}, "host_static_permittivity_in_r²SCAN_principal_values": [12.5, 12.5, 12.5], "r²SCAN+rVV10": {"moments_and_shares": "within VASP's atomic spheres", "nearest_atoms_of_the_replaced_atom_Å": {"P": [2.54, 2.55, 2.55, 2.55]}, "by_charge": {"+1": {"no_atom_moved_in_this_functional": true, "nearest_atoms_Å": {"P": [2.53, 2.53, 2.53, 2.53]}, "guest_off_its_site_Å": 0.0, "largest_move_of_a_host_atom_Å": 0.04, "the_cell's_moment_μB": 0, "highest_filled_orbital": {"eV": -0.15, "percent_on_the_guest": 0}, "lowest_empty_orbital": {"eV": 1.73, "percent_on_the_guest": 24}}}}, "HSE06": {"moments_and_shares": "Hirshfeld's and Voronoi's, in our DFT code", "nearest_atoms_of_the_replaced_atom_Å": {"P": [2.54, 2.55, 2.55, 2.55]}, "by_charge": {"+1": {"no_atom_moved_in_this_functional": true, "nearest_atoms_Å": {"P": [2.53, 2.53, 2.53, 2.53]}, "guest_off_its_site_Å": 0.0, "largest_move_of_a_host_atom_Å": 0.04, "the_cell's_moment_μB": 0, "highest_filled_orbital": {"eV": -0.2, "percent_on_the_guest": 0}, "lowest_empty_orbital": {"eV": 2.22, "percent_on_the_guest": 14}}}}, "DD-RSH-CAM": {"moments_and_shares": "Hirshfeld's and Voronoi's, in our DFT code", "nearest_atoms_of_the_replaced_atom_Å": {"P": [2.54, 2.55, 2.55, 2.55]}, "by_charge": {"+1": {"no_atom_moved_in_this_functional": true, "nearest_atoms_Å": {"P": [2.53, 2.53, 2.53, 2.53]}, "guest_off_its_site_Å": 0.0, "largest_move_of_a_host_atom_Å": 0.04, "the_cell's_moment_μB": 0, "highest_filled_orbital": {"eV": -0.2, "percent_on_the_guest": 0}, "lowest_empty_orbital": {"eV": 2.31, "percent_on_the_guest": 14}}}}}, "structure": {"host": {"relaxed_in": "r²SCAN+rVV10", "relaxed_by": "our DFT code", "cell": {"a": 5.886}, "sites": [["In", "4a", 0, 0, 0], ["P", "4c", 0.25, 0.25, 0.25]], "starting_structure": "a measured one from the Crystallography Open Database"}, "defect_in_r²SCAN+rVV10": {"supercell_vectors_Å": [[-8.829, 0.0, 8.829], [0.0, 8.829, 8.829], [-8.829, 8.829, 0.0]], "the_16_nearest_atoms_from_the_guest_by_charge_Å": {"+1": [["P", 1.46, 1.45, 1.46], ["P", 1.46, -1.47, -1.45], ["P", -1.46, 1.46, -1.47], ["P", -1.45, -1.47, 1.46], ["In", -2.95, 0.02, 2.95], ["In", 2.95, 0.02, -2.95], ["In", -2.95, 2.95, 0.02], ["In", -2.95, -2.95, -0.03], ["In", -0.03, -2.95, -2.95], ["In", 2.95, 2.96, -0.03], ["In", -0.02, 2.96, 2.95], ["In", 0.03, 2.95, -2.95], ["In", -2.95, -0.03, -2.96], ["In", 2.96, -2.96, 0.03], ["In", 0.03, -2.96, 2.96], ["In", 2.96, -0.02, 2.96]]}}}, "notes": {"on all the methods": ["Charges from +1 to −1 were calculated, in a supercell of 54 atoms whose images lie 12.5 Å apart. There, at one mean-value k-point, away from Γ, VASP relaxed 22 defect structures with PBEsol, and then, with r²SCAN+rVV10, the best at each charge that the defect held. A relaxation stops, often at its first step in the second functional, once it is predicted to gain under 4 meV more in the first or 8 meV in the second (16 after its first step), and that gain is counted. One that runs out of steps may have up to 50 meV left. The size correction (after Kumagai and Oba) uses a static permittivity of 12.5. Of the structures in PBEsol, 8 began from random distortions, at charges of +1 and 0. Where PBEsol left other forms near the best there, the lowest few were relaxed in r²SCAN+rVV10 too. Last, two in PBEsol began from the best structure of a nearby charge. That stage found no clearly lower state that is counted.", "At a charge of +1, it has 4 P at 2.53 Å, where In had 4 P at 2.55 Å.", "Only the nearest neighbours are listed, so longer bonds may be left out.", "Every value leaves out spin–orbit coupling, which in r²SCAN+rVV10 narrows the host's gap by 0.03 eV (3%).", "The host was relaxed with its symmetry kept. On a coarser k-mesh that both codes took, VASP's gap with the supercell's PAW files differs from our DFT code's in HSE06 by −0.004 eV (−0.2%), and in DD-RSH-CAM by −0.016 eV (−1.1%).", "DD-RSH-CAM's share of exact exchange comes from the electronic permittivity in r²SCAN, and wasn't made self-consistent. Fitted to the screening in the random-phase approximation on r²SCAN's bands, its inverse range is 1.20 Å⁻¹.", "The search can still miss a lower structure. In 91 settled defects of a random sample, twelve further random starting structures at each charge that they held lowered the least energy at some Fermi level by over 0.1 eV in 11, in r²SCAN's first supercell. The median of those falls was 0.4 eV (17% of the gap), and the largest 1.9 eV. Counting unstable charges too, 27 of 424 states fell by over 0.1 eV. This record's values include no such further random structures.", "To scale any error here, 0.1 eV is 7.1% of this crystal's gap in HSE06. The tests and other runs of ours that the methods' notes cite mostly used earlier builds of the programs."], "on r²SCAN+rVV10": ["Aligned by the mean electrostatic potential, HSE06's valence-band top lies 0.24 eV below r²SCAN+rVV10's, and its conduction-band bottom 0.12 eV above r²SCAN+rVV10's, whose gap is 1.06 eV with the supercell's settings. Unless it is said below, a deep level stays put while those edges move, so its depth changes by that edge's shift.", "With r²SCAN+rVV10, VASP also relaxed the states that are stable or nearly so in a larger supercell, of 128 atoms whose images lie 16.6 Å apart, and corrected them likewise. That changed their energies by −0.01 eV at +1. In that cell they and the perfect crystal were last relaxed with four k-points in place of one, which by itself changed their energies by up to 0.01 eV. The results include those changes, while the structures are the first cell's. Any other charge takes the change of the nearest one that was repeated. Counting from the valence-band top, the first cell alone gave (+1/0) shallow, under 0.01 eV from the conduction-band bottom by a hydrogen-like model.", "The level (+1/0) is shallow: no deeper state of its electron was found by a search that began in PBEsol, and a hydrogen-like model with a calculated band mass of 0.097 free-electron masses binds it by under 0.01 eV.", "With the Fermi level at the valence-band top, the formation energy is 2.96 eV at a charge of −1. By these runs that charge is never stable, and in a larger cell the defect may not keep it.", "With the Fermi level less than 0.78 eV above the valence-band top its energy is below zero, so it would form until it had pushed the Fermi level back.", "The chemical potentials rest on energies at 0 K in r²SCAN+rVV10, by our DFT code, of the elements, the host and any competing phases, each relaxed within its symmetry and searched for lower magnetic states in small cells. Those phases were picked from lists of known and predicted crystals by earlier calculations and learned potentials' estimates, so one may have been missed. Unmeasured cells that seem to be only the host with a little of the guest weren't counted.", "The formation energy depends only on the difference between the two chemical potentials, and other pairs may give the same."], "on HSE06": ["Our DFT code then relaxed the perfect cell and three of the defect's structures in HSE06, on the same lattice but without dispersion forces. The perfect cell's atoms hardly moved. The valence-band top is the perfect cell's highest level, moved by HSE06's step from its k-point to the true top, and the gap of 1.4 eV is HSE06's by our DFT code.", "At each structure's end our DFT code searched for a lower electronic state, with the net spin free. The atoms were held in that search, so it can miss a state that is lower only once they have moved. For the states that count it found none more than 0.03 eV lower.", "With r²SCAN+rVV10, VASP also relaxed the states that are stable or nearly so in a larger supercell, of 128 atoms whose images lie 16.6 Å apart, and corrected them likewise. That changed their energies by −0.01 eV at +1. In that cell they and the perfect crystal were last relaxed with four k-points in place of one, which by itself changed their energies by up to 0.01 eV. HSE06 wasn't run in that cell, and its energies at those charges are given the same changes. Any other charge takes the change of the nearest one that was repeated.", "As the Fermi level rises through the gap, the defect's charge goes from +1 to 0. (+1/0) is shallow: no deeper state of its electron was found, and a hydrogen-like model with a calculated band mass of 0.097 free-electron masses binds it by under 0.01 eV. No negative state was found to be stable in the gap.", "Counting from the valence-band top, the study from r²SCAN+rVV10's energies, in the same gap, has (+1/0) shallow, under 0.01 eV from the conduction-band bottom by a hydrogen-like model.", "The defect's own relaxation in HSE06 gained 0.00 eV at +1, 0.00 eV at 0 and 0.01 eV at −1.", "A shallow level's depth isn't the hybrid's own, since the model takes the mass and permittivity that the study in r²SCAN used."], "on DD-RSH-CAM": ["Our DFT code then relaxed the perfect cell and three of the defect's structures in DD-RSH-CAM, on the same lattice but without dispersion forces. The perfect cell's atoms hardly moved. The valence-band top is the perfect cell's highest level, moved by DD-RSH-CAM's step from its k-point to the true top, and the gap of 1.5 eV is DD-RSH-CAM's by our DFT code. DD-RSH-CAM's share of exact exchange falls from 100% at short range to 10% at long range, which is the inverse of the crystal's electronic permittivity, and is half way between at 0.4 Å.", "At each structure's end our DFT code searched for a lower electronic state, with the net spin free. The atoms were held in that search, so it can miss a state that is lower only once they have moved. For the states that count it found none more than 0.03 eV lower.", "With r²SCAN+rVV10, VASP also relaxed the states that are stable or nearly so in a larger supercell, of 128 atoms whose images lie 16.6 Å apart, and corrected them likewise. That changed their energies by −0.01 eV at +1. In that cell they and the perfect crystal were last relaxed with four k-points in place of one, which by itself changed their energies by up to 0.01 eV. DD-RSH-CAM wasn't run in that cell, and its energies at those charges are given the same changes. Any other charge takes the change of the nearest one that was repeated.", "As the Fermi level rises through the gap, the defect's charge goes from +1 to 0. (+1/0) is shallow: no deeper state of its electron was found, and a hydrogen-like model with a calculated band mass of 0.097 free-electron masses binds it by under 0.01 eV. No negative state was found to be stable in the gap.", "Counting from the valence-band top, the study from r²SCAN+rVV10's energies, in HSE06's gap of 1.4 eV, has (+1/0) shallow, under 0.01 eV from the conduction-band bottom by a hydrogen-like model.", "The defect's own relaxation in DD-RSH-CAM gained 0.00 eV at +1, 0.00 eV at 0 and 0.01 eV at −1.", "A shallow level's depth isn't the hybrid's own, since the model takes the mass and permittivity that the study in r²SCAN used."]}, "run_times": ["HSE06 single point, with a search for lower states, in our DFT code (54 atoms): 141 s on 8 vCPUs (AMD EPYC).", "HSE06 relaxation, with a search for lower states, in our DFT code (54 atoms): 51 s on 8 vCPUs (AMD EPYC).", "HSE06 band edges of the host in our DFT code (2 atoms): 5 s on 16 vCPUs (AMD EPYC).", "HSE06 relaxation, with a search for lower states, in our DFT code, 3 runs (54 atoms): 15 to 17 s each on one H200.", "DD-RSH-CAM single point, with a search for lower states, in our DFT code (54 atoms): 185 s on 8 vCPUs (AMD EPYC).", "DD-RSH-CAM relaxation, with a search for lower states, in our DFT code (54 atoms): 76 s on 8 vCPUs (AMD EPYC).", "DD-RSH-CAM band edges of the host in our DFT code (2 atoms): 6 s on 16 vCPUs (AMD EPYC).", "DD-RSH-CAM relaxation, with a search for lower states, in our DFT code, 3 runs (54 atoms): 15 to 38 s each on one H200.", "HSE06 single point of a reference in our DFT code, 2 runs (1 to 2 atoms): 12 to 15 s each on 8 vCPUs (AMD EPYC).", "r²SCAN+rVV10 single point, with a search for lower states, in our DFT code, 2 runs (54 atoms): 41 to 50 s each on 8 vCPUs (AMD EPYC, Intel Xeon).", "r²SCAN+rVV10 single point of a reference in our DFT code, 2 runs (1 to 2 atoms): 3 to 7 s each on 8 vCPUs (AMD EPYC, Intel Xeon)."]}